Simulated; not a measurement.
{"formula": "C14H14IN3O3S", "space_group": "P-1", "property": "orbital make-up of the electronic states", "method": {"name": "r²SCAN+rVV10, with Löwdin's projections of the states", "program": "our DFT code", "known_error": "In our tests on 61 crystals, our DFT code and VASP agreed within 0.05 eV on a centre and 1 point on a share nine times in ten, but another choice of orbitals often changes a share by 10 to 60% of itself, and typically moves a centre by 0.1 eV, or by 0.3 for an early metal's d and 0.7 for a metal's p."}, "notes": ["Our DFT code projects the states on free atoms' orbitals, made orthogonal by Löwdin's method, and our own script averages over energy, so counts and shares are approximate.", "A shell's centre is the mean energy of the middle 80% of its filled states, over all its element's atoms, and its marks are the means around their 10% and 90% points. Its count includes its share of the bonds, so a formally empty shell has one too.", "Energies are from the valence-band top, and states are counted down to −12 eV. A shell may have gaps between its marks, so its centre is a mean and needn't be a level. Weight in a distant band can pull a mark far out, and the centre too.", "The shares of the highest filled and the lowest empty state are means over any states that are degenerate with them. Those within 0.3 eV can differ, since a flatter band nearby can outweigh that state.", "The rest of the states lies in shells that aren't named, such as most elements' outer s, or in no orbital, as between the atoms.", "These states are calculated without spin–orbit coupling, which would split I 5p.", "The remaining notes are on the crystal's structure and ground state.", "In a crystal of molecules, the gap in r²SCAN+rVV10 was typically 35 to 45% narrower than by G₀W₀ in our tests."], "caution": "Some of these results are doubtful; see the notes after them.", "values": {"filled_shells": {"C 2p": {"electrons_per_atom": 2.8, "centre_eV": -5.33, "lower_mark_eV": -9.5, "upper_mark_eV": -1.7}, "H 1s": {"electrons_per_atom": 0.7, "centre_eV": -5.87, "lower_mark_eV": -9.8, "upper_mark_eV": -3.5}, "O 2p": {"electrons_per_atom": 4.7, "centre_eV": -3.83, "lower_mark_eV": -7.2, "upper_mark_eV": -1.3}, "N 2p": {"electrons_per_atom": 3.3, "centre_eV": -4.69, "lower_mark_eV": -9.3, "upper_mark_eV": -0.6}, "S 3p": {"electrons_per_atom": 1.5, "centre_eV": -7.67, "lower_mark_eV": -10.6, "upper_mark_eV": -4.5}, "I 5p": {"electrons_per_atom": 4.6, "centre_eV": -1.84, "lower_mark_eV": -5.7, "upper_mark_eV": -0.8}}, "shares_within_0.3_eV_of_the_valence_band_top_percent": {"N 2p": 51, "C 2p": 29, "H 1s": 10, "I 5p": 9, "the rest": 1}, "shares_within_0.3_eV_of_the_conduction_band_bottom_percent": {"C 2p": 74, "O 2p": 14, "N 2p": 4, "S 3p": 2, "I 5p": 1, "the rest": 5}, "shares_of_the_highest_filled_state_percent": {"N 2p": 48, "C 2p": 26, "I 5p": 16, "H 1s": 8, "the rest": 1}, "shares_of_the_lowest_empty_state_percent": {"C 2p": 75, "O 2p": 14, "N 2p": 3, "S 3p": 2, "the rest": 5}}, "structure": {"cell": {"a": 7.672, "b": 7.934, "c": 12.562, "alpha": 77.8, "beta": 88.14, "gamma": 84.48}, "sites": [["C", "2i", 0.0272, 0.4159, 0.3072], ["C", "2i", 0.0565, 0.2808, 0.3971], ["C", "2i", 0.0963, 0.7244, 0.2145], ["C", "2i", 0.1066, 0.5667, 0.3037], ["C", "2i", 0.1627, 0.2973, 0.4817], ["C", "2i", 0.2119, 0.581, 0.3884], ["C", "2i", 0.2222, 0.4825, 0.0115], ["C", "2i", 0.2322, 0.6381, 0.9404], ["C", "2i", 0.2423, 0.4489, 0.479], ["C", "2i", 0.2495, 0.9543, 0.7871], ["C", "2i", 0.332, 0.6452, 0.8429], ["C", "2i", 0.3956, 0.3354, 0.9002], ["C", "2i", 0.4143, 0.4855, 0.8251], ["C", "2i", 0.4443, 0.795, 0.6695], ["H", "2i", -0.002, 0.1606, 0.4022], ["H", "2i", 0.0544, 0.5946, 0.7594], ["H", "2i", 0.109, 0.9558, 0.7734], ["H", "2i", 0.1456, 0.4749, 0.0859], ["H", "2i", 0.1611, 0.7511, 0.9614], ["H", "2i", 0.185, 0.1896, 0.5505], ["H", "2i", 0.3021, 0.0626, 0.7319], ["H", "2i", 0.2659, 0.971, 0.8701], ["H", "2i", 0.3254, 0.4595, 0.5449], ["H", "2i", 0.3885, 0.7165, 0.6196], ["H", "2i", 0.4424, 0.927, 0.6228], ["H", "2i", 0.456, 0.2121, 0.8871], ["H", "2i", 0.4192, 0.2542, 0.3131], ["H", "2i", 0.4889, 0.4773, 0.7517], ["O", "2i", 0.0087, 0.7438, 0.1327], ["O", "2i", 0.2233, 0.8958, 0.4289], ["O", "2i", 0.4823, 0.769, 0.3448], ["N", "2i", 0.2005, 0.8442, 0.2366], ["N", "2i", 0.3028, 0.333, 0.9931], ["N", "2i", 0.3443, 0.7943, 0.7698], ["S", "2i", 0.2935, 0.7865, 0.3565], ["I", "2i", 0.2559, 0.09, 0.1118]], "relaxed_in": "r²SCAN+rVV10", "starting_structure": "a measured one from the Crystallography Open Database"}, "ground_state": {"method": "r²SCAN+rVV10", "program": "our DFT code", "energy_above_hull_meV_per_atom": 273, "magnetic_order": "none"}, "notes_on_the_results": {"notes": ["What a shell has below the lowest energy that is counted, as in the 2s bands of N, O and F, is left out, so its count can be short. That limit may run through a band here, so the marks and centres of S 3p may depend on it."]}, "run_times": {"this_property": ["Our DFT code, r²SCAN+rVV10 single point with density of states (72 atoms, 48 k-points, 280-point k-mesh for the density of states): 5.7 min on 16 vCPUs (Intel Xeon)."]}}